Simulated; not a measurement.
{"formula": "Ca(VO)2(PO4)2", "space_group": "Fdd2", "property": "surface energy and band edges", "of": {"face": "(1 3 1)", "terminations": ["half a plane of O, with half a plane of O at 0.91 Å, O at 1.18 Å, VOP2 at 1.32 Å, O at 1.45 Å, O at 1.55 Å, half a plane of O at 1.83 Å and OP at 2.36 Å beneath it as cut", "half a plane of O, with half a plane of O at 0.93 Å, OP at 1.42 Å, O at 1.61 Å, half a plane of O at 1.78 Å and CaO at 1.92 Å beneath it as cut"]}, "method": {"name": "r²SCAN+U (U = 1 eV on V) on a slab, with HSE06 for the band edges that are marked so", "program": "dft"}, "notes": ["The cut isn't flat, but goes round some atoms.", "The cut breaks 8.4 Ca–O (2.37 to 2.67 Å), 7.2 V–O (1.63 to 2.05 Å) and 1.2 P–O (1.54 Å) bonds per nm², for the two new faces together.", "The slab's two sides differ, so its energy and stress are their means, and any pair of numbers is in the order of the terminations.", "The slab is bare and stoichiometric. A learned potential (PET-OMat) chose its cut and starting positions, from which r²SCAN+U relaxed it, with its middle held.", "The remaining notes are on the crystal's structure and ground state.", "r²SCAN+U can choose the wrong magnetic order, or give one to a crystal that really has none.", "A U can give moments to a compound with one d electron that really has none, as it does the metal SrVO₃, and VO₂, whose ions really pair."], "caution": "Some of these results are doubtful; see the notes after them.", "values": {"mean_surface_energy_J_per_m2": null, "ionisation_energy_eV": null, "electron_affinity_eV": null}, "structure": {"cell": {"a": 11.671, "b": 15.824, "c": 7.207}, "sites": [["Ca", "8a", 0, 0, 0], ["V", "16b", 0.1112, 0.1186, 0.6063], ["P", "16b", 0.0004, 0.2077, 0.9951], ["O", "16b", 0.0006, 0.0831, 0.493], ["O", "16b", 0.0116, 0.1481, 0.8286], ["O", "16b", 0.0137, 0.3493, 0.6661], ["O", "16b", 0.1049, 0.2338, 0.4774], ["O", "16b", 0.108, 0.264, 0.012]], "relaxed_in": "r²SCAN+U (U = 1 eV on V)", "starting_structure": "a measured one from the Crystallography Open Database", "slab": {"atoms": 150, "thickness_A": 20.0, "surface_cell": {"a": 6.86, "b": 12.19, "gamma": 84.5}}}, "ground_state": {"method": "r²SCAN+U", "program": "dft", "energy_above_hull_meV_per_atom": 0, "magnetic_order": "ferromagnetic", "kind_of_order_is_decided_in_this_method": false}, "notes_on_the_results": {"notes": ["The slab, or the cell that it's set against, may not have kept the crystal's state of spins and orbitals, since the slab has under a quarter of that cell's gap. So its figures are unreliable, and none is given as a value.", "In the slab's middle, the orbitals that have a U started from the crystal's own filling. Near its faces they went on from a thinner slab's, which had started from that too. The free atoms were slightly shaken. Some or all of the outer V ions ended in another filling than the crystal's. The outer ions' other fillings weren't searched, and one may lie lower.", "The remaining notes are on the crystal's structure and ground state.", "The magnetic order is undecided, since the lowest states are too close to rank with confidence.", "The gap depends on the order: in r²SCAN+U and on the same k-points, another state, with opposed spins and no net moment, has a gap that is 0.09 eV wider."], "on_the_method": {"known_error": "None applies, since it gives no value."}}, "run_times": {"this_property": ["The learned potential PET-OMat, first guess at the structure, which DFT may not use (30 atoms): 11 s on 4 vCPUs (Intel Xeon).", "The learned potential PET-OMat, screening and relaxations of candidate slabs, 6 runs: from 1.9 min (at most 96 atoms, 1 face) to 5.6 min (at most 200 atoms, 6 faces) on 16 vCPUs, summing to 21 min.", "r²SCAN+U relaxation in a fixed cell, 6 runs (spin-polarised): from 55 s (30 atoms, 42 k-points, 6 steps) to 12 min (90 atoms, 18 k-points, cell with vacuum, 8 steps) on 16 vCPUs (AMD EPYC), summing to 38 min.", "r²SCAN+U relaxation in a fixed cell (150 atoms, 18 k-points, spin-polarised, cell with vacuum, 14 steps): 26 min on 32 vCPUs (AMD EPYC).", "r²SCAN+U single point, 16 runs (spin-polarised): from 20 s (30 atoms, 54 k-points) to 19 min (150 atoms, 9 k-points, cell with vacuum) on 16 vCPUs (AMD EPYC), summing to 80 min.", "r²SCAN+U single point, 6 runs (spin-polarised, cell with vacuum): from 11 min (90 atoms, 56 k-points) to 2.0 h (150 atoms, 48 k-points) on 32 vCPUs, summing to 3.4 h.", "r²SCAN+U single point (30 atoms, 36 k-points, spin-polarised): 47 s on 4 vCPUs (AMD EPYC).", "HSE06 single point with band energies (30 atoms, 3×3×3 k-mesh, bands at 4 k-points, spin-polarised): 2.1 min on 16 vCPUs (AMD EPYC).", "r²SCAN+U single point with band energies (30 atoms, 3×3×3 k-mesh, bands at 1 k-point, spin-polarised): 35 s on 4 vCPUs (AMD EPYC).", "HSE06 single point (90 atoms, 6 k-points, spin-polarised, cell with vacuum): 6.2 h on 32 vCPUs (AMD EPYC).", "Together these used 360 vCPU-hours.", "These runs were for 6 cuts of its faces together."]}}